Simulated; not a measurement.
{"formula": "Sr5O4", "space_group": "I4/m", "property": "band gap", "method": {"name": "HSE06, without phonons or spin–orbit coupling, but for the values that name the coupling", "program": "dft"}, "notes": ["HSE06's band edges were sought on its k-mesh, at points where the ground state's bands lie at or near their edges, and where its own levels pointed to a narrower gap. So a place that symmetry doesn't fix is usually taken from those bands, and is only rough.", "Coordinates of k are in the reciprocal axes of the conventional cell."], "values": {"band_gap_eV": 0.56, "gap_type": "indirect", "valence_top_at": "zone-boundary point k = (0.5, 0.5, 0.5)", "conduction_bottom_at": "zone-boundary point k = (1, 0, 0)", "least_direct_gap_eV": 1.46, "least_direct_gap_at": "near k = (0.5, 0.5, 0.45)", "band_gap_with_spin_orbit_eV": 0.56}, "structure": {"cell": {"a": 8.327, "c": 5.234}, "sites": [["Sr", "2a", 0, 0, 0], ["Sr", "8h", 0.1888, 0.3902, 0], ["O", "8h", 0.1012, 0.6986, 0]], "relaxed_in": "r²SCAN", "starting_structure": "a calculated one from the Alexandria database"}, "ground_state": {"method": "r²SCAN", "program": "dft", "energy_above_hull_meV_per_atom": 94, "band_gap_eV": 0.09, "magnetic_order": "none"}, "notes_on_the_results": {"notes": ["Spin–orbit coupling doesn't change the gap in r²SCAN on this structure, and so is taken not to change HSE06's."], "on_the_method": {"known_error": "In our tests on 27 semiconductors to which it gave under 1 eV, HSE06 missed the measured gap by 0.2 eV on average."}}, "run_times": {"this_property": ["HSE06 single point with band energies (9 atoms, 5×5×5 k-mesh, bands at 7 k-points): 24 s on 16 vCPUs (AMD EPYC).", "r²SCAN+SOC single point with band energies (9 atoms, 160 k-points, with a search for the band edges over many further k-points): 9 s on 16 vCPUs (AMD EPYC).", "Together these used 8.8 vCPU-minutes.", "Of these, the runs added for a study of the band edges with spin–orbit coupling (methods run: r²SCAN+SOC) used 2.4 vCPU-minutes.", "A calculation may also rest on runs that weren't added for it."]}}